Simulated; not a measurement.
{"formula": "Rb2Cr2NpS6", "space_group": "C2/m", "property": "effective masses", "method": {"name": "r²SCAN without spin–orbit coupling or phonons, as the bare bands' conductivity masses, averaged over each edge's carriers at 300 K", "program": "The DFT code and BoltzTraP2 26.3.1"}, "notes": ["A carrier's mass is the harmonic mean over directions.", "The distance to the next band is the least at one k-point, among the states within 0.1 eV of the edge.", "The moments are held in their order, which a real crystal may have lost at 300 K. Another order, even of nearly the same energy, can halve or double a heavy mass.", "Values are capped at 50 mₑ. A heavier mass is only rough, and the interpolation's noise can make it far too light.", "In reality an actinide's 5f bands are much changed by spin–orbit coupling and by correlation, which are left out, so the figures for any edge that is made of them are only a rough guide.", "The remaining notes are on the crystal's structure and ground state.", "A partly filled 5f shell has several states in r²SCAN, and a calculation can end in one that is up to 0.1 eV per atom above the lowest, with another gap and another ranking of the magnetic orders.", "The ground state's moments on neptunium are the spins alone, without the orbital moments that spin–orbit coupling brings. The real moments on neptunium, and their order, may be quite different, or they may vanish.", "r²SCAN puts the filled 5f levels of neptunium too high and the empty ones too low, so the real gap may be much wider than r²SCAN's.", "r²SCAN can choose the wrong magnetic order, or give one to a crystal that really has none."], "caution": "Some of these results are doubtful; see the notes after them.", "values": {"electron_mass_mₑ": 1.6, "electron_masses_by_direction_mₑ": {"along a": 0.99, "along b": 1.1, "normal to the ab plane": "over 50"}, "electron_density_of_states_mass_mₑ": 3.1, "effective_density_of_conduction_states_at_300_K_per_cm3": 1.4e+20, "distance_to_the_next_conduction_band_of_its_spin_eV": 0.38, "hole_mass_mₑ": 9.1, "hole_masses_by_direction_mₑ": {"along b": 4.9, "along a": 8.1, "normal to the ab plane": "over 50"}, "hole_density_of_states_mass_mₑ": 10, "effective_density_of_valence_states_at_300_K_per_cm3": 8.1e+20, "distance_to_the_next_valence_band_of_its_spin_eV": 0.08}, "structure": {"cell": {"a": 6.343, "b": 11.131, "c": 8.068, "beta": 104.5}, "sites": [["Rb", "4g", 0, 0.1624, 0], ["Cr", "4h", 0, 0.3334, 0.5], ["Np", "2c", 0, 0, 0.5], ["S", "4i", 0.307, 0, 0.3231], ["S", "8j", 0.235, 0.1806, 0.6743]], "relaxed_in": "r²SCAN", "starting_structure": "a calculated one from the Alexandria database"}, "ground_state": {"method": "r²SCAN", "program": "dft", "energy_above_hull_meV_per_atom": 0, "magnetic_order": "antiferromagnetic"}, "notes_on_the_results": {"notes": ["Electrons: 0.99 mₑ along a, 1.12 along b and 3900 normal to the ab plane, with a harmonic mean of 1.58. Their density-of-states mass, with all bands and valleys, is 3.13 mₑ. At the edge's own wavevector, the next band of its spin lies 0.50 eV higher. Among the states within 0.1 eV of the edge, that vertical distance falls to about 0.38 eV.", "Holes: 4.86 mₑ along b, 8.09 along a and 50000 normal to the ab plane, with a harmonic mean of 9.10. Their density-of-states mass, with all bands and valleys, is 10.2 mₑ. At the edge's own wavevector, the next band of its spin lies 0.14 eV lower. Among the states within 0.1 eV of the edge, that vertical distance falls to about 0.08 eV.", "HSE06 puts a band edge in another valley, so the masses may differ from these.", "The gap of these bands, 1.15 eV, is well under HSE06's, 2.45, so their edges may be other states than the real ones, or have other shapes.", "The magnetic cell is twice as large as the crystal's primitive cell. That folds the bands, so the next band can be the same one, brought from another wavevector."], "on_the_method": {"known_error": "We have no test on magnets or on bands as narrow as its holes', whose masses depend strongly on the functional, and whose real carriers often hop as small polarons."}}, "run_times": {"this_property": ["r²SCAN single point with band energies, 6 runs (22 atoms, 80 k-points, spin-polarised): from 80 s (bands at 2 k-points) to 5.4 min (bands at 320 k-points) on 16 vCPUs (Intel Xeon), summing to 22 min.", "BoltzTraP2, band interpolation and Boltzmann transport (22 atoms, 12 bands, 437 irreducible k-points): 4 s on 4 vCPUs (Intel Xeon).", "Together these used 5.9 vCPU-hours."]}}